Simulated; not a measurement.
{"formula": "MgZnS2", "space_group": "Pmc2_1", "property": "infrared spectrum", "method": {"name": "r²SCAN, from the harmonic vibrations at Γ and the Born charges", "program": "dft", "known_error": "In our tests of r²SCAN on 200 measured infrared and Raman lines of 41 crystals, half of the frequencies were within 1.6% and nine in ten within 7%, soft ones worst, but no intensity was compared with a measurement."}, "notes": ["By symmetry, the optical modes are 4A2, seen in Raman spectra alone; and 7A1 + 3B1 + 7B2, seen in both Raman and infrared spectra.", "Only a few kinds of bond are examined in naming a mode's motion, so it may also stretch others.", "The lines are at their harmonic, transverse frequencies. Stability away from Γ wasn't calculated. Intensities are areas, averaged over directions and for a mole of the formula as it's written. A relative one has the largest as 100, and is null where symmetry forbids the line. Brackets give the direction of the field that is absorbed. Only the main shares of the kinetic energy are given.", "The remaining notes are on the crystal's structure and ground state.", "The gap in r²SCAN is typically 20 to 30% too narrow, by our tests."], "caution": "Some of these results are doubtful; see the notes after them.", "values": {"infrared_active_lines": 17, "strongest_line_cm-1": 349, "its_intensity_km_per_mol": 233, "total_intensity_km_per_mol": 1330, "highest_polar_longitudinal_frequency_cm-1": 413, "lines": [{"frequency_cm-1": 68, "symmetry": "A2", "relative_intensity": null, "raman_active": true, "kinetic_energy": "Zn 75%, S 25%"}, {"frequency_cm-1": 78, "symmetry": "A1 (∥ c)", "relative_intensity": 0, "raman_active": true, "kinetic_energy": "Zn 53%, S 34%"}, {"frequency_cm-1": 89, "symmetry": "A2", "relative_intensity": null, "raman_active": true, "kinetic_energy": "S 54%, Mg 45%"}, {"frequency_cm-1": 108, "symmetry": "B1 (∥ a)", "relative_intensity": 1, "raman_active": true, "kinetic_energy": "Zn 35%, S 35%, Mg 30%"}, {"frequency_cm-1": 110, "symmetry": "B2 (∥ b)", "relative_intensity": 0, "raman_active": true, "kinetic_energy": "Zn 59%, S 26%"}, {"frequency_cm-1": 138, "symmetry": "A1 (∥ c)", "relative_intensity": 2, "raman_active": true, "kinetic_energy": "Zn 37%, Mg 32%, S 31%"}, {"frequency_cm-1": 208, "symmetry": "B2 (∥ b)", "relative_intensity": 6, "raman_active": true, "kinetic_energy": "Zn 45%, S 37%, Mg 18%"}, {"frequency_cm-1": 230, "symmetry": "A1 (∥ c)", "relative_intensity": 8, "raman_active": true, "kinetic_energy": "Zn 49%, S 34%, Mg 17%", "motion": "stretches Zn–S"}, {"frequency_cm-1": 236, "symmetry": "B2 (∥ b)", "relative_intensity": 3, "raman_active": true, "kinetic_energy": "S 39%, Zn 34%, Mg 28%"}, {"frequency_cm-1": 259, "symmetry": "A2", "relative_intensity": null, "raman_active": true, "kinetic_energy": "S 75%, Zn 25%", "motion": "stretches Zn–S"}, {"frequency_cm-1": 266, "symmetry": "B1 (∥ a)", "relative_intensity": 94, "raman_active": true, "kinetic_energy": "S 76%, Zn 22%", "motion": "stretches Zn–S"}, {"frequency_cm-1": 288, "symmetry": "B2 (∥ b)", "relative_intensity": 64, "raman_active": true, "kinetic_energy": "S 73%", "motion": "stretches Zn–S"}, {"frequency_cm-1": 291, "symmetry": "A1 (∥ c)", "relative_intensity": 39, "raman_active": true, "kinetic_energy": "S 85%", "motion": "stretches Zn–S"}, {"frequency_cm-1": 298, "symmetry": "A1 (∥ c)", "relative_intensity": 90, "raman_active": true, "kinetic_energy": "S 79%, Mg 15%", "motion": "stretches Zn–S and Mg–S"}, {"frequency_cm-1": 316, "symmetry": "B2 (∥ b)", "relative_intensity": 4, "raman_active": true, "kinetic_energy": "S 93%", "motion": "stretches Zn–S"}, {"frequency_cm-1": 338, "symmetry": "A1 (∥ c)", "relative_intensity": 0, "raman_active": true, "kinetic_energy": "Mg 61%, S 39%", "motion": "stretches Mg–S"}, {"frequency_cm-1": 346, "symmetry": "A1 (∥ c)", "relative_intensity": 61, "raman_active": true, "kinetic_energy": "S 58%, Mg 41%", "motion": "stretches Mg–S"}, {"frequency_cm-1": 346, "symmetry": "B2 (∥ b)", "relative_intensity": 13, "raman_active": true, "kinetic_energy": "Mg 53%, S 47%", "motion": "stretches Mg–S"}, {"frequency_cm-1": 349, "symmetry": "B2 (∥ b)", "relative_intensity": 100, "raman_active": true, "kinetic_energy": "Mg 56%, S 43%", "motion": "stretches Mg–S"}, {"frequency_cm-1": 354, "symmetry": "A2", "relative_intensity": null, "raman_active": true, "kinetic_energy": "Mg 54%, S 46%", "motion": "stretches Mg–S"}, {"frequency_cm-1": 356, "symmetry": "B1 (∥ a)", "relative_intensity": 87, "raman_active": true, "kinetic_energy": "Mg 53%, S 47%", "motion": "stretches Mg–S"}]}, "structure": {"cell": {"a": 3.906, "b": 6.795, "c": 6.368}, "sites": [["Mg", "2a", 0, 0.1708, 0], ["Zn", "2b", 0.5, 0.336, 0.5], ["S", "2a", 0, 0.1737, 0.3853], ["S", "2b", 0.5, 0.3434, 0.8679]], "relaxed_in": "r²SCAN", "starting_structure": "a calculated one from the Alexandria database"}, "ground_state": {"method": "r²SCAN", "program": "dft", "energy_above_hull_meV_per_atom": 26, "magnetic_order": "none"}, "notes_on_the_results": {"notes": ["The second strongest line, at 266 cm⁻¹, is 94% as strong as the strongest, so a small error could make them change places.", "The Born charges, as means over directions and each element's atoms, are 1.95 for Mg, 1.94 for Zn and −1.95 for S."]}, "run_times": {"this_property": ["r²SCAN DFPT Γ-point phonons, permittivity and Born charges with their ground state (8 atoms, 54 k-points, further k-points of its own for the field's response): 44 s on 16 vCPUs (Intel Xeon)."]}}